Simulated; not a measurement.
{"formula": "Cu3PS4", "space_group": "Pmn2_1", "property": "refractive index and optical absorption", "method": {"name": "r²SCAN by independent particles, moved to HSE06's gap, without excitons, local fields, phonons or spin–orbit coupling", "program": "dft", "known_error": "In our tests on 54 crystals with direct gaps over 1.2 eV, it missed the refractive index measured below the gap by 3% on average, while Abbe numbers were about a quarter too high, and absorption near the edge was often only half the measured."}, "notes": ["The onsets share the error of HSE06's gap. In our tests on 80 compounds of Cu or Ag, HSE06 missed the measured gap by 0.35 eV on average, and was usually too narrow.", "The remaining notes are on the crystal's structure and ground state.", "r²SCAN puts Cu's and Ag's filled d levels too high, so such a compound's gap is typically 0.6 to 1.1 eV too narrow, and can close."], "structure": {"cell": {"a": 7.219, "b": 6.291, "c": 6.039}, "sites": [["Cu", "2a", 0, 0.1514, 0], ["Cu", "4b", 0.247, 0.3248, 0.4923], ["P", "2a", 0, 0.8256, 0.5026], ["S", "2a", 0, 0.1355, 0.6231], ["S", "2a", 0, 0.8213, 0.1581], ["S", "4b", 0.2372, 0.668, 0.6182]], "relaxed_in": "r²SCAN", "starting_structure": "a measured one from the Crystallography Open Database"}, "values": {"refractive_index_at_long_wavelengths": 2.79, "electronic_permittivity": 7.76, "refractive_index_at_589_nm": 3.06, "refractive_index_at_589_nm_by_polarisation": {"along a": 3.05, "along b": 3.06, "along c": 3.08}, "birefringence_at_long_wavelengths": 0.064, "birefringence_at_589_nm": 0.037, "abbe_number": null, "onset_of_direct_absorption_at_1_per_μm_eV": 2.41, "onset_above_band_gap_eV": 0.17, "onset_of_direct_absorption_at_10_per_μm_eV": 2.82, "direct_absorption_at_589_nm_per_μm": 0, "efficiency_of_an_ideal_solar_cell_0.5_μm_thick_by_direct_absorption_percent": 13.2}, "ground_state": {"method": "r²SCAN", "program": "dft", "energy_above_hull_meV_per_atom": 0, "magnetic_order": "none"}, "notes_on_the_results": {"notes": ["Every transition is moved up by 0.89 eV, which makes the least direct gap 2.35 eV, as in HSE06. The band gap in HSE06 is 2.24 eV, and without phonons nothing is absorbed between the two.", "The transition across r²SCAN's least direct gap, at Γ, is weak: its Kane energy 2|p|²/m is 0.94 eV, as a mean over polarisations (2.8 along a, 0.00 along b and 0.00 along c). The first transition at that point whose mean Kane energy is 1 eV or more lies 0.09 eV higher.", "Some polarisation reaches 1 per μm at 2.36 eV, and at 2.54 eV all of them do, a spread of 0.17 eV. By axis, it is first reached at 2.36 eV along a, 2.42 eV along b and 2.54 eV along c.", "Up to 9 eV, the mean ε₂, smoothed, has peaks of 14 at 4.2 eV and 8.9 at 7.9 eV.", "The mean index rises by 0.3410 from 656 to 486 nm, for an Abbe number of 6.1, which doesn't count, since the crystal absorbs at or near those wavelengths.", "Sunlight (AM1.5G) offers 9.8 mA/cm² above the band gap of 2.24 eV, of which a film 500 nm thick on a mirror, with no reflection at its front, absorbs 7.4. With only the radiative loss of a perfect absorber with that gap, a film's efficiency would be 13.2%."]}, "run_times": {"this_property": ["HSE06 single point with band energies (16 atoms, 54 k-points, bands at 3 k-points): 3.0 min on 16 vCPUs (Intel Xeon).", "r²SCAN single point with independent-particle optics, 2 runs (16 atoms, 72 k-points): 32 s (1 k-point for the optics, 22 empty bands) and 3.5 min (56 empty bands) on 4 vCPUs (AMD EPYC).", "Together these used 65 vCPU-minutes."]}}